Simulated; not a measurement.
{"formula": "RbH5P2O8", "space_group": "C2/c", "property": "Seebeck coefficient against doping and temperature", "of": {"carriers": "holes"}, "method": {"name": "Boltzmann equation at a constant relaxation time, on r²SCAN's bands with spin–orbit coupling", "program": "The DFT code and BoltzTraP2 26.3.1", "known_error": "In our only tests with gaps over 1 eV in r²SCAN, on three oxides and TiCoSb, whose gaps reach 2.2 eV, it fell short of all 14 measured coefficients, typically by a third. Our checks add no k-points between the lines that a note describes, so a value can occasionally be off by several times what they show, above all where many bands cross near an edge, as in a supercell."}, "notes": ["Each mass is that of one parabolic band with as many holes and the same conductivity or Seebeck coefficient.", "The values without an axis are for grains of all orientations side by side. In so low a symmetry the axes are the conductivity's principal ones, which are found anew at each doping and temperature.", "While one sign of carrier conducts, the coefficient depends on how the relaxation time changes with energy, and not on its length. The second set of values has scattering in proportion to the density of states, which in doped crystals missed measurements by more, nearly always falling short, and sometimes had the wrong sign.", "Doping only moves the Fermi level in the static crystal's bands, which is crude at 10²¹ per cm³. Phonon drag and polarons are left out, and whether the crystal can be so doped or so heated isn't calculated.", "The remaining notes are on the crystal's structure and ground state.", "The gap in r²SCAN is typically 20 to 30% too narrow, by our tests."], "caution": "Some of these results are doubtful; see the notes after them.", "structure": {"cell": {"a": 10.263, "b": 7.778, "c": 9.578, "beta": 102.03}, "sites": [["Rb", "4a", 0, 0, 0], ["H", "4e", 0, 0.304, 0.25], ["H", "8f", 0.1574, 0.4599, 0.4804], ["H", "8f", 0.181, 0.2619, 0.8209], ["P", "8f", 0.1822, 0.4469, 0.1981], ["O", "8f", 0.0819, 0.2994, 0.1777], ["O", "8f", 0.1497, 0.4153, 0.5766], ["O", "8f", 0.179, 0.1311, 0.8136], ["O", "8f", 0.1897, 0.4573, 0.8368]], "relaxed_in": "r²SCAN", "starting_structure": "a calculated one from the Materials Project"}, "values": {"net_doping_per_cm3": [1e+18, 1e+19, 1e+20, 1e+21], "seebeck_coefficient_microvolt_per_K": {"300 K": [822, 623, 424, 223], "600 K": [866, 667, 469, 270], "900 K": [895, 696, 498, 299]}, "seebeck_coefficient_with_scattering_by_density_of_states_microvolt_per_K": {"300 K": [843, 644, 446, 246], "600 K": [902, 704, 506, 308], "900 K": [926, 728, 529, 330]}, "seebeck_coefficient_by_axis_microvolt_per_K": {"best conducting": {"300 K": [825, 626, 428, 225], "600 K": [875, 676, 478, 282], "900 K": [920, 721, 523, 325]}, "second": {"300 K": [819, 621, 422, 222], "600 K": [860, 662, 463, 260], "900 K": [865, 667, 468, 267]}, "third": {"300 K": [818, 619, 420, 220], "600 K": [851, 653, 454, 254], "900 K": [878, 679, 481, 281]}}, "conductivity_over_relaxation_time_1e18_per_ohm_m_s": {"300 K": [0.0011, 0.011, 0.11, 1.0], "600 K": [0.00074, 0.0074, 0.074, 0.71], "900 K": [0.00061, 0.0061, 0.061, 0.59]}, "conductivity_over_relaxation_time_by_axis_1e18_per_ohm_m_s": {"best conducting": {"300 K": [0.0015, 0.015, 0.15, 1.5], "600 K": [0.001, 0.01, 0.1, 1.0], "900 K": [0.00094, 0.0094, 0.094, 0.93]}, "second": {"300 K": [0.0012, 0.012, 0.12, 1.1], "600 K": [0.00085, 0.0085, 0.085, 0.81], "900 K": [0.00064, 0.0064, 0.064, 0.61]}, "third": {"300 K": [0.0005, 0.005, 0.05, 0.47], "600 K": [0.00033, 0.0032, 0.032, 0.31], "900 K": [0.00025, 0.0025, 0.025, 0.24]}}, "fermi_level_below_the_valence_band_top_eV": {"300 K": [-0.21, -0.15, -0.09, -0.03], "600 K": [-0.45, -0.33, -0.21, -0.09], "900 K": [-0.7, -0.52, -0.34, -0.16]}, "conductivity_mass_in_electron_masses": {"300 K": [26, 26, 26, 28], "600 K": [38, 38, 38, 40], "900 K": [46, 46, 46, 47]}, "seebeck_mass_in_electron_masses": {"300 K": [13, 13, 13, 12], "600 K": [8.9, 8.9, 8.9, 8.6], "900 K": [7.5, 7.5, 7.4, 7.3]}, "highest_power_factor_over_relaxation_time_1e10_W_per_m_K2_s": {"300 K": 5.1, "600 K": 5.2, "900 K": 5.3}, "doping_at_that_power_factor_per_cm3": {"300 K": 1e+21, "600 K": 1e+21, "900 K": 1e+21}, "seebeck_coefficient_at_that_power_factor_microvolt_per_K": {"300 K": 223, "600 K": 270, "900 K": 299}, "gap_of_these_bands_eV": 6.48}, "ground_state": {"method": "r²SCAN", "program": "dft", "energy_above_hull_meV_per_atom": 0, "magnetic_order": "none"}, "notes_on_the_results": {"notes": ["The holes are so heavy that they may hop rather than move in bands, which the calculation assumes.", "The bands have a gap of 6.48 eV, against a gap of 6.48 eV without spin–orbit coupling.", "Within 0.3 eV of their top, the valence bands have maxima at the zone-boundary point k = (1, 0, 0) (one valley), at the zone-boundary point k = (1, 0, −0.5) (one valley, 0.01 eV lower), at the zone-boundary point k = (0.5, 0.5, 0) (one valley, 0.08 eV lower), at the zone-boundary point k = (1, 0, −0.5) (one valley, 0.11 eV lower) and further off at other points. Here k is in the reciprocal axes of the conventional cell. Valleys with a barrier of under 15 meV between them count as one. Where two bands cross, the interpolation can make the crossing look like a valley.", "The sums count the calculated bands' states within 1.2 eV of the band edges, with BoltzTraP2's limit on the Fermi function's argument (fd._FD_XMAX) set to 60. For the second set, our script finds the mean squared velocity at each energy in bins of 0.005 meV, on up to eight randomly shifted k-meshes.", "BoltzTraP2 interpolated the bands from 361 k-points that symmetry leaves distinct, and misses further points near the edges by about 1 meV. The crystal's lattice planes lie up to 9.4 Å apart, so each k-point near a band edge was put on a line of 12 across the zone, at right angles to those planes. As a check, the sums were repeated with lines of half as many, and with a Fourier series that is smoother from one line to the next, each time with other random shifts. That changes the given tables of Seebeck coefficients and conductivities by 4% or less, with a coefficient's size taken as at least 86 μV/K and at most 500.", "The highest power factor is sought among the dopings of 10¹⁷ to 10²¹ per cm³ that give the coefficient the carriers' own sign, and leave the Fermi level within 0.5 eV of the gap. At 300, 600 and 900 K it is still rising at one of those limits."]}, "run_times": {"this_property": ["r²SCAN+SOC single point with band energies, 3 runs (32 atoms, 30 k-points): from 53 s (bands at 35 k-points) to 71 s (bands at 34 k-points) on 16 vCPUs (Intel Xeon), summing to 3.1 min.", "r²SCAN+SOC single point with band energies, 2 runs (32 atoms, 30 k-points): 2.5 min (bands at 129 k-points) and 3.2 min (bands at 128 k-points) on 16 vCPUs (Intel Xeon).", "BoltzTraP2, band interpolation and Boltzmann transport, 3 runs (32 atoms, 15 bands): from 15 s (244 irreducible k-points) to 19 s (361 irreducible k-points) on 4 vCPUs (AMD EPYC), summing to 53 s.", "BoltzTraP2, band interpolation and search for valleys (32 atoms, 15 bands, 110 irreducible k-points): 2 s on 4 vCPUs (AMD EPYC).", "Together these used 2.4 vCPU-hours."]}}